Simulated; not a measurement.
{"property": "capture of carriers at a defect's level", "host": "α-quartz SiO₂", "formula": "SiO2", "space_group": "P3_221", "defect": "F on a site of O next to Sn on a site of Si", "symbol": "F_O–Sn_Si", "level": "(0/-1)", "method": "Every value is calculated by DFT, and not measured, in our plane-wave PAW DFT code. Each is under its method's name: the screened hybrid HSE06; DD-r²SCAN, which is r²SCAN with a share of 1/ε∞ = 0.417 of unscreened exact exchange; the middle-range hybrid HISS; or plain r²SCAN, whose gap is too narrow. The cell has 144 sites, on r²SCAN's lattice, with one mean-value k-point and smooth cutoffs centred on 510 eV (HSE06 and HISS) and 570 eV (DD-r²SCAN and r²SCAN). Each charge's start came from a search of many sites, shapes and spins in r²SCAN and HSE06, on an earlier build. HSE06 relaxed those starts. To find two states that a downhill path joins, one charge's structure is then given the other charge and relaxed. Each method relaxed both states at those spins, and followed each along the line through the minima, with closed shells kept unpolarised. Lower electronic states were searched for at both minima's structures, and not at the other points. The points take a looser SCF tolerance than the default, which moved a test's energy by under 0.2 meV. Where the carrier leaves its orbital on the defect, the difference of the two curves is extended as a straight line. Levels have Kumagai and Oba's correction (Phys. Rev. B 89, 195205), and count from that method's own band edges. The ions beyond the cell are added, as a second vibration that a point charge displaces, to the relaxation energies, Huang–Rhys factors, light, barriers and cross-sections. Cross-sections follow Alkauskas, Yan and Van de Walle (Phys. Rev. B 90, 075202), on each method's anharmonic curves. All take HSE06's electron–phonon coupling with the bands within 26 meV of the edge, uncorrected for the cell's charge, and a point charge's Sommerfeld factor at HSE06's harmonic mean mass. That analysis is by our own code. There is no spin–orbit coupling, dispersion term, vibrational entropy or narrowing of the gap by vibrations.", "lab_check": {"result": "This kind missed most of the marks that were set before it was compared with measurements. Only its levels passed. The figures are HSE06's, mostly for Si, Ge and GaN, and no gate oxide or silicon nitride was checked.", "levels": "Passed in HSE06 and DD-r²SCAN, and missed in the other two. 55 of 57 were found, and missed by 0.13 eV on average (10% of the gap), and by up to 0.67. DD-r²SCAN's missed by 0.13, HISS's by 0.18 and r²SCAN's by 0.28. Differences within a host missed by 0.14 eV, which is 90% of their mean size, though those over 0.2 eV had the right sign in 93% of pairs. The only three in oxides (Ga₂O₃ and ZnO) were all about 0.4 eV too shallow (34 to 71% of their depth). HSE06's gaps of GaN and AlN are 8% too narrow, and the other hybrids' 5 to 16% too wide. Oxides' gaps may be further off.", "relaxation_energies": "Missed. 20 were too large by 0.17 eV on average (53% of the measured mean), as an offset and not a factor, and the other hybrids' were larger still. In GaN about 0.07 eV of that comes from how the measured ones are defined. Changes within a host were good to 28%, and those over 0.1 eV had the right sign in 96% of pairs. Ten phonon energies were 37% too low, largely as they leave out the ions beyond the cell.", "light": "Missed. All 16 energies were too low, by 0.45 eV on average (17%; DD-r²SCAN's missed by 12% and HISS's by 11%) and by up to 1.3 in ZnO, though changes over 0.2 eV within a host all had the right sign. Ten widths in GaN were within 11% on average, but their order was unreliable.", "cross_sections": "Missed badly. 30 of 44 got a value. The 16 that release under three times their relaxation energy were off by a median factor of 10, and by up to 10⁵. The other 14 were off by a median factor of about 6,000, and by up to 10¹⁰ or more, nearly all too low, as were all 7 at attractive centres.", "barriers": "Missed. The cross-sections' own had a value for only 11, which missed by 0.02 eV on average, or as much as their size. Of the 16 classical barriers on the curves, 8 were under 0.1 eV, and the rest were 0.12 to 2.3 eV. So a high barrier or a small cross-section here doesn't show that the real capture is slow."}, "known_error": "A random sample, of 69 levels of 25 defects, was repeated in HSE06 in a cell about twice as large, at one k-point. In gaps over 2 eV the levels moved by 0.3% of the gap on average, the relaxation energies by 1.5% of their mean and the barriers by 5% of theirs. In narrower gaps those were 1.3%, 7% and 27%, the last mostly in a few cases. Cross-sections typically moved under twofold, but at worst by over 10⁵ (in Ge). By the later, fuller set of those repeats, about one in nine distances between the minima, and one in seven Huang–Rhys factors, moved by 10% or more. Searching 26 crossings in all coordinates changed their barriers by about 20% of their mean, and lowered 5 by over 0.1 eV. In a small cell, VASP's HSE06 repeated 172 sums of the two relaxation energies to 0.3% of their mean in the wider gaps, and to 0.5% in the narrower. In one more it ended in another electronic state, and was 55% higher. A barrier that rests on an extended curve is rough. Searching 61 defects again, with three times the random moves, found a lower state at 7 of their 183 stable charges (4%).", "definitions": "Q is the mass-weighted distance along the straight line from the higher charge's minimum (x = 0) to the lower's (x = 1). A charge's relaxation energy is its energy at the other's structure above its own minimum. Its phonon energy is from the cell's curvature along Q about that minimum, and its Huang–Rhys factor counts the phonons in its relaxation. A barrier on the curves is the least classical energy at which the two states meet, with the carrier at its band's edge. Tunnelling or a crossing off the line can make a real activation energy far lower, and a repulsive centre's field adds to it. Marcus's is (released − λ)²/4λ, for the mean relaxation energy λ, where the two are within twofold. A capture is inverted if it releases more than the final charge's relaxation energy. Light's energies are vertical ones, between the level and that band's edge. They're given where they lie in the gap and both charges keep the carrier on the defect, and don't show that it glows. A width is at half height, for a Gaussian. It takes one vibration along the line for all those in the cell, and so is narrower than they would give wherever soft and stiff ones both take part. A cross-section is for direct capture by many phonons alone, into one final structure, and is the coefficient over √(3kT/m), with the density-of-states mass. It leaves out capture through excited or hydrogen-like states, other vibrations, Auger capture and light, so a real one can be far larger. The carrier is taken to be in its band, though many oxides trap holes by themselves. A host's atom between the sites, with an empty site beside it, has sometimes just swung aside by about 1 Å, with its bonds whole. A small v is a vacancy.", "notes_with_values_in_HSE06_unless_they_name_another_method": ["Some of these results are doubtful; see the notes after them."], "band_gap_eV": {"HSE06": 7.82, "DD-r²SCAN": 10.58, "HISS": 8.97, "r²SCAN": 6.61}, "level_above_valence_band_eV": {"HSE06": 4.58, "DD-r²SCAN": 6.38, "HISS": 5.33, "r²SCAN": 3.73}, "distance_between_the_minima_u½Å": {"HSE06": 5.85, "DD-r²SCAN": 4.97, "HISS": 5.39, "r²SCAN": 5.83}, "longest_move_of_an_atom_Å": {"HSE06": 0.54, "DD-r²SCAN": 0.4, "HISS": 0.46, "r²SCAN": 0.55}, "part_of_each_relaxation_energy_from_ions_beyond_the_cell_eV": 0.33, "states": [{"charge": 0, "net_spin_μB": 1, "structure_in_HSE06": "One Sn lies between the sites, with 3 O at 1.94 to 1.97 Å. One F lies on a 2-fold site of O, with 1 Si at 1.57 Å. A 4-fold site of Si is empty, 1.12 Å from the Sn and 1.81 Å from the F. Those two atoms are 2.90 Å apart.", "relaxation_energy_eV": {"HSE06": 1.27, "DD-r²SCAN": 1.34, "HISS": 1.34, "r²SCAN": 1.2}, "phonon_energy_meV": {"HSE06": 15, "DD-r²SCAN": 18, "HISS": 17, "r²SCAN": 15}, "Huang_Rhys_factor": {"HSE06": 65.0, "DD-r²SCAN": 58.0, "HISS": 63.0, "r²SCAN": 62.0}}, {"charge": -1, "net_spin_μB": 0, "structure_in_HSE06": "One Sn lies between the sites, with 3 O at 2.02 to 2.06 Å. One F lies 0.55 Å from a 2-fold site of O, with 1 Si at 1.55 Å. Those two atoms are 3.18 Å apart.", "relaxation_energy_eV": {"HSE06": 1.4, "DD-r²SCAN": 1.46, "HISS": 1.49, "r²SCAN": 1.34}, "phonon_energy_meV": {"HSE06": 19, "DD-r²SCAN": 22, "HISS": 21, "r²SCAN": 19}, "Huang_Rhys_factor": {"HSE06": 58.0, "DD-r²SCAN": 55.0, "HISS": 59.0, "r²SCAN": 56.0}}], "electron_capture": {"reaction": "F_O–Sn_Si(0) + e⁻ → F_O–Sn_Si(-1)", "centre": "neutral", "energy_released_eV": {"HSE06": 3.24, "DD-r²SCAN": 4.2, "HISS": 3.64, "r²SCAN": 2.88}, "Marcus's_barrier_eV": {"HSE06": 0.68, "DD-r²SCAN": 1.41, "HISS": 0.88, "r²SCAN": 0.51}, "emitted_light_eV": {"HSE06": 1.83, "DD-r²SCAN": 2.74, "HISS": 2.16, "r²SCAN": 1.54}, "its_width_at_0_K_eV": {"HSE06": 0.54, "DD-r²SCAN": 0.58, "HISS": 0.57, "r²SCAN": 0.54}, "absorbed_light_that_frees_the_carrier_eV": {"HSE06": 4.51, "DD-r²SCAN": 5.54, "HISS": 4.99, "r²SCAN": 4.08}, "direct_multiphonon_cross_section_at_300_K_cm²": {"HSE06": 1.5e-20, "DD-r²SCAN": "under 1e-24", "HISS": 5.5e-22, "r²SCAN": 5.3e-19}, "in_HSE06": {"coupling_eV_per_u½Å": 0.027, "coupling_taken_at": "F_O–Sn_Si(-1)", "Sommerfeld_factor_at_300_K": 1.0, "coefficient_at_300_K_cm³_per_s": 2.5e-13, "cross_section_cm²": {"150 K": 5.2e-21, "450 K": 4.5e-20}, "its_activation_energy_near_300_K_eV": 0.06}}, "hole_capture": {"reaction": "F_O–Sn_Si(-1) + h⁺ → F_O–Sn_Si(0)", "centre": "attractive", "energy_released_eV": {"HSE06": 4.58, "DD-r²SCAN": 6.38, "HISS": 5.33, "r²SCAN": 3.73}, "barrier_on_the_curves_eV": {"HSE06": "over 2.5", "DD-r²SCAN": "over 2.5", "HISS": "over 2.5"}, "Marcus's_barrier_eV": {"HSE06": 1.97, "DD-r²SCAN": "over 2.5", "HISS": "over 2.5", "r²SCAN": 1.19}, "emitted_light_eV": {"HSE06": 3.32, "DD-r²SCAN": 5.04, "HISS": 3.99, "r²SCAN": 2.53}, "its_width_at_0_K_eV": {"HSE06": 0.55, "DD-r²SCAN": 0.57, "HISS": 0.56, "r²SCAN": 0.54}, "absorbed_light_that_frees_the_carrier_eV": {"HSE06": 5.99, "DD-r²SCAN": 7.84, "HISS": 6.82, "r²SCAN": 5.07}, "doubts_on_the_cross_section": "In HSE06 the capture releases over three times its relaxation energy, where one vibration gives far too little, and other routes usually take over. An attractive centre often captures much faster through its hydrogen-like states.", "direct_multiphonon_cross_section_at_300_K_cm²": {"HSE06": "under 1e-24", "DD-r²SCAN": "under 1e-24", "HISS": "under 1e-24", "r²SCAN": "under 1e-24"}, "in_HSE06": {"coupling_eV_per_u½Å": 0.0031, "coupling_taken_at": "F_O–Sn_Si(0)", "Sommerfeld_factor_at_300_K": 63.0}}, "agreement_between_methods": {"the_level_lies": {"in the gap's upper half": "HSE06, DD-r²SCAN, HISS and r²SCAN"}, "the_lower_barrier_on_the_curves_is": {"the electron's": "HSE06, DD-r²SCAN, HISS and r²SCAN"}, "the_electron's_capture_is": {"inverted": "HSE06, DD-r²SCAN, HISS and r²SCAN"}, "the_hole's_capture_is": {"inverted": "HSE06, DD-r²SCAN, HISS and r²SCAN"}, "range_of_λ_among_the_hybrids_as_percent_of_its_mean": 6}, "atoms_in_HSE06": {"orbital_that_takes_the_carrier": "By Löwdin's projections at x = 0.4 and one k-point, which can make like atoms differ, it has 59% on Sn1 (mostly s), 10% on O2 (mostly p), 9% on O3 (mostly p) and 8% on O1 (mostly p), and 1% on the half of the atoms that is furthest from the defect.", "bonds_and_near_distances_that_change_most_Å_from_0_to_-1": ["O1–Sn1 1.967 → 2.061", "O2–Sn1 1.936 → 2.022", "O3–Sn1 1.958 → 2.044", "O1–Si3 1.592 → 1.566", "O4–Si4 1.633 → 1.607", "Si2–O3 1.603 → 1.578"], "columns": "atom | place at x = 0, in Å from the defect's middle | move to x = 1, in Å | moments at x = 0 and 1, in μB | Bader charges likewise", "nearest_atoms": ["Sn1 | 0.83 -0.68 0.80 | 0.20 -0.15 -0.15 | 0.50 0.00 | 2.01 1.47", "F1 | -0.98 0.69 -1.01 | -0.16 0.26 0.16 | 0.00 0.00 | -0.87 -0.86", "Si1 | -2.38 0.32 -1.63 | -0.02 0.06 0.06 | 0.00 0.00 | 3.36 3.36", "O1 | 0.27 1.08 1.47 | 0.06 -0.17 0.03 | 0.09 0.00 | -1.48 -1.55", "O2 | 1.51 -0.49 -1.00 | -0.33 0.35 -0.25 | 0.10 0.00 | -1.48 -1.54", "O3 | -0.90 -1.59 0.67 | 0.02 0.03 -0.06 | 0.11 0.00 | -1.47 -1.54", "O4 | 2.79 -0.84 2.73 | 0.07 -0.08 0.23 | 0.07 0.00 | -1.68 -1.71", "Si2 | -1.56 -2.16 2.01 | 0.07 0.05 -0.06 | 0.01 0.00 | 3.33 3.33", "Si3 | 1.18 2.25 2.06 | -0.01 -0.12 -0.02 | 0.01 0.00 | 3.34 3.33", "Si4 | 2.67 0.31 3.88 | 0.02 0.02 0.07 | 0.01 0.00 | 3.35 3.35"]}, "curves_in_HSE06": {"columns": "x | Q in u½Å | the cell's energy in eV above its own minimum, of F_O–Sn_Si(0) | of F_O–Sn_Si(-1). Brackets mark a point that the curve leaves out, as one charge's electrons are changing their state there or before it, and a dash one that wasn't obtained.", "points": ["-1.37 | -8.00 | 2.622 | 4.908", "-1.06 | -6.18 | 1.432 | 3.633", "-0.75 | -4.36 | 0.645 | 2.663", "-0.40 | -2.33 | 0.164 | 1.834", "0.00 | 0.00 | 0.000 | 1.072", "0.40 | 2.34 | 0.141 | 0.453", "0.60 | 3.51 | 0.319 | 0.218", "0.80 | 4.68 | 0.579 | 0.058", "1.00 | 5.85 | 0.935 | 0.000", "1.32 | 7.69 | 1.720 | 0.167", "1.59 | 9.30 | 2.652 | 0.616", "1.88 | 10.98 | 3.862 | 1.407", "2.18 | 12.73 | 5.390 | 2.601"]}, "host_crystal": {"primitive_cell_Å": ["4.9192 0.0000 0.0000", "-2.4596 4.2602 0.0000", "0.0000 0.0000 5.4160"], "supercell_matrix": [[-2, 1, 0], [-2, -3, 0], [2, 1, 2]], "nearest_image_Å": 13, "means_over_directions_in_r²SCAN": {"optical_permittivity": 2.4, "static_permittivity": 4.5, "mean_longitudinal_optical_phonon_meV": 124}, "masses_of_one_band_and_valley_in_HSE06": {"electron": {"density_of_states": 0.49, "harmonic_mean": 0.49}, "hole": {"density_of_states": 4.2, "harmonic_mean": 3.0}}}, "notes_on_the_results": {"notes_with_values_in_HSE06_unless_they_name_another_method": ["In F_O–Sn_Si(0), Sn has left its site.", "This F_O–Sn_Si(-1) lies 0.18 eV above the lowest that was found at that charge, and so is metastable. The level between the two charges' lowest states is at 4.41 eV from the valence band's edge.", "In F_O–Sn_Si(-1), Sn has left its site.", "A level that involves a strongly relaxed state can depend on the cell. "]}, "run_times": ["HSE06 relaxation and search for lower electronic states in our DFT code, 4 runs (144 atoms): 18 to 37 s each on one H100.", "HSE06 in our DFT code: both charges' relaxations, the points of both curves, and the searches for lower electronic states (144 atoms): 133 s on one H100.", "HSE06 relaxation of the perfect supercell, and band edges in the primitive cell, in our DFT code (144 atoms): 15 s on one H200.", "HSE06 electron–phonon couplings with the band edges in our DFT code (144 atoms): 102 s on one H100.", "DD-r²SCAN in our DFT code: both charges' relaxations, the points of both curves, and the searches for lower electronic states (144 atoms): 195 s on one H100.", "DD-r²SCAN relaxation of the perfect supercell, and band edges in the primitive cell, in our DFT code (144 atoms): 16 s on one H200.", "HISS in our DFT code: both charges' relaxations, the points of both curves, and the searches for lower electronic states (144 atoms): 163 s on one H100.", "HISS relaxation of the perfect supercell, and band edges in the primitive cell, in our DFT code (144 atoms): 24 s on one H200.", "r²SCAN in our DFT code: both charges' relaxations, the points of both curves, and the searches for lower electronic states (144 atoms): 592 s on 32 vCPUs (Intel Xeon 6975P-C).", "r²SCAN relaxation of the perfect supercell, and band edges in the primitive cell, in our DFT code (144 atoms): 10 s on 32 vCPUs (AMD EPYC)."]}